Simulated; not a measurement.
{"formula": "AgCu2O2(SO4)2", "space_group": "C2/m", "property": "Bader charges", "method": {"name": "r²SCAN, with Bader's analysis of the density", "program": "our DFT code", "known_error": "In our tests on over 100 crystals, our DFT code's and VASP's mean charges of an element differed by 0.01 e in the median, and by about 0.3 e at most, in perchlorates, where our DFT code's match a calculation with all the electrons."}, "notes": ["Sites are numbered by element in the order of the structure's list, and are given only where an element's atoms differ by 0.05 e or more.", "A Bader charge is not an oxidation state: in a salt it's usually smaller, and in an alloy it also counts how the atoms share the space.", "Our own script averages the atoms' charges, and gives any maximum of the density on a bond between two like atoms of a non-metal or metalloid to those atoms.", "Electrons between the atoms, as in an electride, count as an atom's unless the density has a maximum there.", "The remaining notes are on the crystal's structure and ground state.", "r²SCAN binds monovalent Cu in oxides too weakly against divalent Cu and the metal, by about 0.1 eV for each Cu atom in our test against measurement. So it makes Cu₂O unstable against CuO and Cu, though the real one is stable.", "Without a U, r²SCAN can turn an insulating oxide or halide with moments into a metal.", "r²SCAN can give a metal moments that are too large, or that the real one lacks, and can choose the wrong order."], "caution": "The crystal's structure or ground state is in some doubt; see the notes after the results.", "values": {"mean_charges_e": {"Ag": 0.87, "Cu": 1.42, "S": 4.03, "O": -1.18}, "charges_of_unlike_sites_e": {"O1": -0.65, "O2": -1.33, "O3": -1.41, "O4": -1.25}, "mean_basin_volumes_Å3": {"Ag": 18.4, "Cu": 8.3, "S": 3.5, "O": 13.6}}, "structure": {"cell": {"a": 8.705, "b": 5.9, "c": 7.951, "beta": 119.39}, "sites": [["Ag", "2a", 0, 0, 0], ["Cu", "4f", 0.25, 0.25, 0.5], ["S", "4i", 0.4255, 0, 0.208], ["O", "4i", 0.1628, 0, 0.545], ["O", "4i", 0.306, 0, 0.0026], ["O", "4i", 0.3355, 0, 0.3222], ["O", "8j", 0.0421, 0.2905, 0.2568]], "relaxed_in": "r²SCAN", "starting_structure": "a calculated one from the Materials Project"}, "ground_state": {"method": "r²SCAN", "program": "our DFT code", "energy_above_hull_meV_per_atom": 147, "magnetic_order": "ferromagnetic", "kind_of_order_is_decided_in_this_method": false}, "notes_on_the_results": {"notes": ["The remaining notes are on the crystal's structure and ground state.", "The magnetic order is undecided, since the lowest states are too close to rank with confidence."]}, "run_times": {"this_property": ["Our DFT code, r²SCAN single point with Bader charges (15 atoms, 384 k-points, spin-polarised): 35 s on 16 vCPUs (AMD EPYC)."]}}